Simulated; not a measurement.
{"fragment": "SiHI2", "formula": "SiHI2", "covered_by": "Ni*, 18 in the cell, or 15.6 a nm²", "face": "NiSi₂(111)", "about": "Part of a network of reactions for the thermal atomic layer deposition of NiSi2 on itself. The slab was cut from the crystal at rev-vdW-DF2's lattice (a = 5.437 Å), and is 10.9 Å thick, with its lowest 50% of atoms held and Si outermost. In rev-vdW-DF2 it had the lowest surface energy of 18 endings of 9 low-index faces that aren't polar, each in its smallest cell, at chemical potentials midway between those of the film's equilibria with its two neighbouring solids. In rev-vdW-DF2's tests of this slab with Cl, CO and an adatom, a finer k-mesh than the energies' moved an energy of adsorption by up to 0.02 eV (2.5%), a wider cell (where the site was the same) by 0.009 eV (1.1%), and more held layers by 0.01 eV (1.2%), where the percentages are of those energies' mean size.", "method": "Plane-wave PAW DFT in our DFT code. rev-vdW-DF2 made the structures and vibrations, from starts that learned potentials proposed, and r²SCAN+rVV10, optB88-vdW and RPBE are single points on those structures. optB88-vdW is close kin to rev-vdW-DF2, so their agreement shows little. RPBE has no dispersion, so it binds large fragments too weakly, to the slab and to each other. A star marks what is adsorbed. Energies are electronic, with no zero-point energy unless they say so. PET-MAD ran with D3 dispersion. The slab is Ni36Si72, with its lowest 54 atoms held, in a cell of 1.15 nm² by 27.5 Å, with a dipole correction. Its k-mesh is 2×2 shifted for structures and 3×3 shifted for energies, which are extrapolated from a Gaussian smearing of 0.2 eV. Each energy had a search for lower electronic states. rev-vdW-DF2's also tested for a magnet, and the other methods have spin only where it found one. But r²SCAN+rVV10, which favours magnets, was tried with spin on this layer in any case. In a bond or a structure the slab's atoms are marked (s) and the layer's (l), and z is from the slab's highest atom under the layer alone. Atoms count as bonded within 1.22 times the sum of their covalent radii plus 0.1 Å, and hollows of different stacking aren't told apart. Wavenumbers are with the slab held still, so by the reduced mass the stretch of a bond to one of its atoms is too low, by up to about half where that atom is much the lighter. The layer is held still too, so the stretch of a heavy atom's bond to one of its light atoms can be several times too low. The layer serves as the surface. Its atoms stay near their places in the lowest arrangement found in which all touch the slab, and none of the slab's moves by over about 1.8 Å. Each energy is taken against that layer alone. Whatever the equation names is added to the whole layer. Whether such a layer would form, or last at a process's temperature, isn't tested here.", "the_layer_alone_in_rev-vdW-DF2": {"copies_by_their_bonds": {"Ni to 3 Ni and 4 Si": 9, "Ni to 1 Ni and 3 Si": 9}, "contacts_of_bonding_length_between_copies": {"Ni–Ni": 27}, "it_rebuilds_the_face": "It moves atoms of the slab by up to about 1.4 Å."}, "known_errors": ["Against 9 binding energies of H, O and small molecules on Ru, Rh and Ir, derived from measurements, the mean absolute error was 0.33 eV (29% of the mean size) in rev-vdW-DF2, 0.49 (43%) in r²SCAN+rVV10, 0.33 (29%) in optB88-vdW and 0.29 (25%) in RPBE. In rev-vdW-DF2, all of them were too strong. RPBE's error is mostly that of NH₃ and two alkanes, which it binds too weakly or not at all. In rev-vdW-DF2, 7 differences between them of over 0.2 eV (0.61 on average) were 25% off, and 100% had the right sign. So rev-vdW-DF2 missed our pass mark (0.2 eV and 25%, with differences under 50% off and 85% right in sign). Trends between faces are barely tested. No measured case had a halogen, a precursor or a large ligand, or was on Mo or a compound.", "That check is of clean faces. Among spectators only two values were checked, water's binding among O on Ru and CO's barrier to burning among O on Rh (with 0.44 of a layer, against the measured 0.5), and the mean absolute error was 0.18 eV (20% of the mean size) in rev-vdW-DF2, 0.33 (37%) in r²SCAN+rVV10, 0.18 (21%) in optB88-vdW and 0.27 (30%) in RPBE. These are too few for a pass.", "A lower arrangement may exist. A fragment that is no step's reactant has seldom had such a start.", "Of 161 random states and tops on covered faces, a search twice as long from another seed found one lower by over 0.1 eV for 29 (18%), by 1.12 eV at most, and only a higher one for 25. It found one for 1 of the 2 that had none.", "In 14 random cases with no spin in the narrower cells, VASP's r²SCAN+rVV10 gave the saddles' heights over their two ends within 0.008 eV of this program's on average (1.0% of their mean size), and 0.04 eV at worst."], "search": "The learned potential PET-MAD relaxed 112 starts, and then 64 changes to the lowest. Another learned potential relaxed the lowest again, with more starts. DFT relaxed 3 of the proposed structures.", "reaction": "2 HI(g) + SiH4(g) → SiHI2* + 2.5 H2(g)", "its_energy_eV": {"covered": {"rev-vdW-DF2": -3.97, "r²SCAN+rVV10": -4.49, "optB88-vdW": -3.75, "RPBE": -2.71, "range": "1.78 eV, 48% of their mean size (0.74 eV without RPBE)", "signs": "agree"}, "clean": {"rev-vdW-DF2": -2.48, "r²SCAN+rVV10": -2.6, "optB88-vdW": -2.58, "RPBE": -1.54}}, "rise_from_the_clean_face_eV": {"rev-vdW-DF2": -1.5, "r²SCAN+rVV10": -1.89, "optB88-vdW": -1.17, "RPBE": -1.18, "range": "0.72 eV, 50% of their mean size (0.72 eV without RPBE)", "signs": "agree"}, "in_rev-vdW-DF2": {"bonded": "I to 1 Ni (×2); Si to 4 Ni; H to 1 Ni", "bonded_on_the_clean_face": "Si to 1 Si", "bonds_to_the_slab_Å": {"I1–Ni(l)": [2.56], "Si2–Ni(l)": [2.32, 2.33, 2.36, 2.36], "H3–Ni(l)": [1.65], "I4–Ni(l)": [2.56]}, "own_bonds_Å": {"I1–Si2": 2.66, "Si2–H3": 1.64, "Si2–I4": 2.67}, "bader_charge_e": 0.05, "bader_charges_e": {"I1": -0.28, "Si2": 1.12, "H3": -0.51, "I4": -0.28}, "work_function_eV": {"the_layer_alone": 4.96, "with_it": 4.84}, "wavenumbers_cm-1": "21 36 43 74 107 113 238 283 304 502 1123 1482", "structure_Å": "I1 0.00 0.00 3.20; Si2 -0.26 -2.15 1.66; H3 1.09 -2.92 2.19; I4 -1.99 -3.46 3.20; Ni(l) -0.31 -0.01 0.66; Ni(l) -0.34 -2.10 -0.68; Ni(l) -2.14 -3.16 0.66; Ni(l) 1.54 -3.18 0.63"}, "run_times": ["a search for a fragment's layers with the learned potential PET-MAD (135 atoms): 3,081 s on 16 vCPUs (AMD EPYC).", "anneals by molecular dynamics, and relaxations with a learned potential, and not DFT (126 atoms): 50 s on one shared H100.", "relaxations with a learned potential, and not DFT, 2 runs (126 to 130 atoms): 1 to 18 s each on one shared H100.", "rev-vdW-DF2 relaxation of a slab in our DFT code, 6 runs (126 to 130 atoms): 107 to 589 s each on 16 vCPUs (AMD EPYC, Intel Xeon).", "rev-vdW-DF2 single point on a slab in our DFT code, with a search for lower electronic states, 4 runs (126 to 130 atoms): 46 to 1,394 s each on 16 vCPUs (AMD EPYC, Intel Xeon).", "a search for a fragment's poses with the learned potential PET-MAD (130 atoms): 769 s on 16 vCPUs (Intel Xeon).", "r²SCAN+rVV10 single point on a slab in our DFT code, with a search for lower electronic states, 2 runs (126 to 130 atoms): 213 to 280 s each on 16 vCPUs (AMD EPYC).", "optB88-vdW single point on a slab in our DFT code, with a search for lower electronic states, 2 runs (126 to 130 atoms): 75 to 78 s each on 16 vCPUs (AMD EPYC).", "RPBE single point on a slab in our DFT code, with a search for lower electronic states, 2 runs (126 to 130 atoms): 61 to 69 s each on 16 vCPUs (AMD EPYC).", "r²SCAN+rVV10 single point on a slab in our DFT code, with a search for lower electronic states, 2 runs (126 to 130 atoms): 407 to 719 s each on 32 vCPUs (AMD EPYC, Intel Xeon).", "rev-vdW-DF2 force constants of an adsorbate by finite differences in our DFT code (130 atoms): 431 s on 16 vCPUs (AMD EPYC)."]}